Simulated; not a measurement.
{"material": "amorphous Ca₂Nb₂O₇ on 4H-SiC", "family": "amorphous insulators on GaN and silicon carbide", "design": {"channel": "4H-SiC", "host": "Nb", "guest": "Ca", "share": 0.5, "nitrogen": 0}, "what": "one cell of amorphous Ca₂Nb₂O₇", "formula": "Ca18Nb18O63", "method": "Quenched from the melt with the learned potential PET-MAD, which also gave the vibrations, and relaxed with its cell in r²SCAN (our DFT code). The gap with vibrations is from one snapshot, so its difference from the gap at rest is noisy. A gap is at Γ. It passes over one filled level for every 20 anions, and up to as many empty ones that are spread over fewer than ten atoms. Our DFT code is version 0.2.0, and VASP is version 6.6.1, in our patched build r10. PET-MAD gives forces in two ways, as the gradient of its energy and by a quicker direct prediction, which needn't agree with it. This cell was quenched with the gradient, and the glasses in the method's own check against measurements with the direct forces. The optical permittivity is from r²SCAN in VASP.", "check_against_measurements": {"summary": "Barriers for holes were compared with 18 photoemission values from three groups, mostly of simple oxides on GaN. A change of insulator within one group's values was 0.63 eV off, against 1.03 eV for predicting no change, but among the metal oxides alone it was hardly better than predicting no change. Barriers for electrons failed the same check (1.6 eV off, no better than no change), and oxynitrides, the interface's own dipole and the other properties are unchecked.", "properties": {"barrier for holes": {"bar": "missed, with an error in a change of 0.63 eV, where 0.5 was allowed and predicting no change gives 1.03", "least_change_taken_as_resolved": "0.65 eV"}}, "failed": {"barrier for electrons": "an error in a change of 1.63 eV, against a bar of 0.50 and 1.60 for predicting no change"}}, "known_limit": "Against 12 measured cases on GaN and SiC, ten of this method's conduction edges were within about 0.8 eV, as often high as low. MgO's was about 3 eV too low, and that of an oxide of Al and Ti 1.5 eV too high. So a change in the barrier for electrons between insulators was no better than predicting none.", "caveats": ["By our own rule, a cell is partly crystallised if its cations' strongest Bragg peak is over half a perfect crystal's. Glassy ones have 0.15 to 0.4 of it, and some lie between.", "The hybrid's gaps of these glasses can miss those of real films by about 2 eV either way. Silica's is 9.9 eV against a measured 8.9 (Afanas'ev and Stesmans, 2000), and MgO's barriers on GaN are 2.3 eV for holes and 0.1 for electrons, against a measured 1.2 and 2.8 (Supardan and colleagues, 2019)."], "quench_ps": 13.8, "partly_crystallised": false, "density_g_cm3": 3.499, "optical_permittivity_zz": 3.29, "gap_ev": {"r2scan": 4.093, "hse06": 5.166, "dielectric_dependent_pbe0": 6.439, "dielectric_dependent_pbe0_with_vibrations": 6.102}, "cations": {"Ca": {"anions_around": 5.889, "median_bond_angstrom": 2.365}, "Nb": {"anions_around": 4.833, "median_bond_angstrom": 1.888}}, "largest_force_left_ev_angstrom": 0.056, "structure_from_learned_potential": {"lattice_angstrom": [[11.744, 0.0, 0.0], [0.0, 11.744, 0.0], [0.0, 0.0, 11.744]], "sites_fractional": [["O", 0.1412, 0.9716, 0.6903], ["Nb", 0.233, 0.3796, 0.1983], ["O", 0.6931, 0.5276, 0.4411], ["O", 0.5238, 0.4698, 0.9847], ["Nb", 0.5322, 0.2365, 0.5997], ["Nb", 0.9754, 0.8274, 0.4358], ["O", 0.3135, 0.0348, 0.3409], ["Nb", 0.9869, 0.259, 0.5607], ["O", 0.239, 0.2447, 0.2925], ["O", 0.3374, 0.4883, 0.8666], ["Ca", 0.9623, 0.4305, 0.1442], ["O", 0.0995, 0.5108, 0.7984], ["O", 0.7565, 0.0285, 0.0732], ["O", 0.3664, 0.7883, 0.0797], ["O", 0.8909, 0.5098, 0.3048], ["Ca", 0.3029, 0.8867, 0.7724], ["Ca", 0.7719, 0.1181, 0.4703], ["Ca", 0.5404, 0.3468, 0.3503], ["O", 0.6434, 0.4388, 0.2196], ["Ca", 0.1258, 0.0526, 0.2503], ["O", 0.0627, 0.9558, 0.4177], ["O", 0.2441, 0.088, 0.094], ["Nb", 0.886, 0.6662, 0.0235], ["Ca", 0.1123, 0.1748, 0.9777], ["O", 0.5132, 0.1709, 0.2909], ["O", 0.5371, 0.8705, 0.4034], ["O", 0.3151, 0.4806, 0.089], ["O", 0.3986, 0.9909, 0.9073], ["O", 0.1413, 0.4854, 0.2752], ["Nb", 0.5099, 0.9409, 0.5406], ["Nb", 0.8409, 0.1308, 0.1551], ["O", 0.466, 0.137, 0.7232], ["Ca", 0.4103, 0.6327, 0.9842], ["O", 0.8753, 0.322, 0.6843], ["O", 0.2244, 0.5538, 0.5044], ["O", 0.0243, 0.7255, 0.3309], ["O", 0.7526, 0.7259, 0.6456], ["O", 0.0501, 0.4031, 0.5528], ["O", 0.1934, 0.8853, 0.1783], ["Nb", 0.7377, 0.546, 0.2874], ["Nb", 0.8933, 0.7056, 0.7004], ["Ca", 0.0359, 0.5491, 0.4331], ["Ca", 0.6956, 0.399, 0.0322], ["O", 0.6182, 0.5771, 0.7326], ["O", 0.4185, 0.268, 0.5024], ["O", 0.2868, 0.3839, 0.667], ["Nb", 0.3466, 0.5839, 0.4166], ["O", 0.2836, 0.2825, 0.9067], ["Ca", 0.7959, 0.9284, 0.9192], ["Nb", 0.5077, 0.1011, 0.8725], ["O", 0.9036, 0.8767, 0.743], ["O", 0.8042, 0.0647, 0.2942], ["O", 0.4417, 0.7198, 0.8028], ["O", 0.9194, 0.0981, 0.6184], ["O", 0.4666, 0.6163, 0.5165], ["O", 0.8241, 0.8571, 0.4165], ["O", 0.9959, 0.7337, 0.5724], ["Nb", 0.5979, 0.7271, 0.7661], ["Ca", 0.6435, 0.7128, 0.4725], ["O", 0.3834, 0.2871, 0.1363], ["O", 0.1964, 0.8881, 0.9284], ["O", 0.976, 0.0663, 0.8701], ["Ca", 0.2369, 0.3409, 0.4822], ["O", 0.3684, 0.4448, 0.3411], ["O", 0.8195, 0.2854, 0.1251], ["O", 0.993, 0.1065, 0.1261], ["O", 0.8918, 0.5442, 0.6853], ["Ca", 0.1605, 0.6946, 0.1905], ["Nb", 0.217, 0.3956, 0.8019], ["O", 0.6433, 0.0346, 0.856], ["O", 0.9061, 0.6885, 0.8623], ["O", 0.5766, 0.84, 0.64], ["O", 0.6915, 0.6996, 0.2818], ["O", 0.8808, 0.43, 0.9177], ["Nb", 0.2839, 0.9283, 0.0497], ["O", 0.1303, 0.1915, 0.5419], ["Ca", 0.7466, 0.8825, 0.2298], ["O", 0.3079, 0.6996, 0.318], ["Nb", 0.9592, 0.4197, 0.7866], ["O", 0.6586, 0.2795, 0.508], ["O", 0.7908, 0.5609, 0.094], ["O", 0.519, 0.2411, 0.9563], ["O", 0.0221, 0.6161, 0.0771], ["O", 0.6766, 0.7685, 0.8907], ["Nb", 0.4045, 0.3667, 0.993], ["Ca", 0.3911, 0.8606, 0.2711], ["Nb", 0.3811, 0.1296, 0.2256], ["Ca", 0.7219, 0.4391, 0.6155], ["O", 0.8546, 0.8072, 0.0802], ["Ca", 0.437, 0.5174, 0.6944], ["O", 0.0739, 0.2981, 0.8087], ["O", 0.4351, 0.0013, 0.1458], ["O", 0.1225, 0.3321, 0.0976], ["O", 0.5529, 0.3614, 0.6915], ["O", 0.3614, 0.936, 0.5871], ["Ca", 0.2134, 0.0297, 0.5144], ["O", 0.5947, 0.0736, 0.5484], ["Nb", 0.993, 0.008, 0.7289], ["O", 0.9099, 0.2473, 0.4302]]}, "structure_after_r2scan": {"lattice_angstrom": [[11.697, -0.038, 0.009], [-0.038, 11.791, -0.068], [0.009, -0.068, 11.704]], "sites_fractional": [["O", 0.1428, 0.9751, 0.6937], ["Nb", 0.2326, 0.3802, 0.1968], ["O", 0.6929, 0.5275, 0.4376], ["O", 0.5245, 0.4691, 0.9822], ["Nb", 0.5309, 0.2368, 0.6005], ["Nb", 0.9768, 0.8254, 0.4372], ["O", 0.3121, 0.038, 0.3408], ["Nb", 0.99, 0.2581, 0.5595], ["O", 0.2372, 0.2467, 0.2904], ["O", 0.3356, 0.4865, 0.8682], ["Ca", 0.9609, 0.4328, 0.1365], ["O", 0.0998, 0.5063, 0.8013], ["O", 0.7537, 0.0327, 0.0736], ["O", 0.3659, 0.7888, 0.0794], ["O", 0.8906, 0.5102, 0.3], ["Ca", 0.3016, 0.8804, 0.7722], ["Ca", 0.7729, 0.1181, 0.4748], ["Ca", 0.5438, 0.3485, 0.3528], ["O", 0.6406, 0.4384, 0.2167], ["Ca", 0.124, 0.0505, 0.2535], ["O", 0.064, 0.9548, 0.4232], ["O", 0.2408, 0.0864, 0.094], ["Nb", 0.8834, 0.6708, 0.0253], ["Ca", 0.1102, 0.1731, 0.9794], ["O", 0.513, 0.1753, 0.2858], ["O", 0.541, 0.873, 0.4022], ["O", 0.3175, 0.4815, 0.0906], ["O", 0.3964, 0.9898, 0.9071], ["O", 0.1435, 0.4874, 0.2747], ["Nb", 0.5132, 0.9399, 0.5424], ["Nb", 0.8382, 0.1325, 0.1597], ["O", 0.4649, 0.1392, 0.725], ["Ca", 0.4131, 0.6323, 0.9864], ["O", 0.8737, 0.3208, 0.6813], ["O", 0.2244, 0.5575, 0.504], ["O", 0.0277, 0.7255, 0.331], ["O", 0.7537, 0.7214, 0.6458], ["O", 0.0491, 0.4041, 0.5513], ["O", 0.1927, 0.885, 0.1798], ["Nb", 0.7369, 0.5459, 0.2826], ["Nb", 0.8946, 0.7036, 0.7016], ["Ca", 0.0354, 0.549, 0.4308], ["Ca", 0.6949, 0.3946, 0.0292], ["O", 0.6203, 0.5761, 0.7362], ["O", 0.4179, 0.2637, 0.5012], ["O", 0.2888, 0.3858, 0.6646], ["Nb", 0.3482, 0.5858, 0.4166], ["O", 0.2841, 0.28, 0.9036], ["Ca", 0.7952, 0.9318, 0.9203], ["Nb", 0.506, 0.1005, 0.8735], ["O", 0.9045, 0.8761, 0.7392], ["O", 0.798, 0.0643, 0.2972], ["O", 0.4423, 0.7171, 0.8021], ["O", 0.9221, 0.1, 0.6209], ["O", 0.4678, 0.6181, 0.5178], ["O", 0.8245, 0.8527, 0.4162], ["O", 0.9959, 0.7299, 0.5714], ["Nb", 0.5998, 0.7264, 0.7659], ["Ca", 0.6465, 0.7134, 0.4707], ["O", 0.38, 0.2872, 0.1337], ["O", 0.1943, 0.8847, 0.9283], ["O", 0.9729, 0.0648, 0.8735], ["Ca", 0.2392, 0.3436, 0.4793], ["O", 0.3709, 0.4452, 0.343], ["O", 0.818, 0.286, 0.129], ["O", 0.991, 0.1083, 0.1312], ["O", 0.8921, 0.5425, 0.6894], ["Ca", 0.1638, 0.6945, 0.1896], ["Nb", 0.217, 0.3918, 0.7996], ["O", 0.6412, 0.0344, 0.8544], ["O", 0.9066, 0.6914, 0.8646], ["O", 0.58, 0.838, 0.6394], ["O", 0.6898, 0.6982, 0.2784], ["O", 0.8831, 0.4232, 0.9201], ["Nb", 0.2828, 0.9271, 0.0493], ["O", 0.1347, 0.1939, 0.5406], ["Ca", 0.7396, 0.8836, 0.2335], ["O", 0.3135, 0.7002, 0.3166], ["Nb", 0.9585, 0.416, 0.786], ["O", 0.659, 0.2794, 0.5087], ["O", 0.7883, 0.5614, 0.0909], ["O", 0.5191, 0.2412, 0.9577], ["O", 0.0195, 0.6215, 0.0788], ["O", 0.6778, 0.7699, 0.8915], ["Nb", 0.4043, 0.3668, 0.9912], ["Ca", 0.3901, 0.8648, 0.2723], ["Nb", 0.3793, 0.1322, 0.2241], ["Ca", 0.7215, 0.4406, 0.6134], ["O", 0.8507, 0.8107, 0.0838], ["Ca", 0.4364, 0.5209, 0.6966], ["O", 0.0741, 0.2934, 0.8005], ["O", 0.4327, 0.0029, 0.1444], ["O", 0.1219, 0.334, 0.0939], ["O", 0.551, 0.3639, 0.6907], ["O", 0.3637, 0.9335, 0.5872], ["Ca", 0.2174, 0.032, 0.518], ["O", 0.5963, 0.0738, 0.5528], ["Nb", 0.9932, 0.0085, 0.7307], ["O", 0.914, 0.2426, 0.4284]]}, "run_times": ["r²SCAN and HSE06 on the channel's crystal in our DFT code (8 atoms): 8 s on 16 vCPUs (Intel Xeon).", "melt and quench of the insulator on the channel with PET-MAD, 10 runs (279 atoms): 787 to 3,043 s each on 16 vCPUs (AMD EPYC, Intel Xeon).", "r²SCAN relaxation of the stack in our DFT code, 10 runs (375 atoms): 302 to 831 s each on 16 vCPUs (Intel Xeon).", "melt, quench and vibrations of the glass with PET-MAD, on its energy's gradient, 6 runs (99 atoms): 2,931 to 3,126 s each on 4 vCPUs (AMD EPYC).", "r²SCAN relaxation of the glass in our DFT code, 6 runs (99 atoms): 154 to 1,970 s each on 16 vCPUs (AMD EPYC, Intel Xeon).", "levels of the glass in our DFT code, once with HSE06 and twice with dielectric-dependent PBE0, 6 runs (99 atoms): 512 to 617 s each on 16 vCPUs (Intel Xeon)."]}